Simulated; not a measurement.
{"step": "Ti(NH3)Cl2* → Ti(HCl)(NH2)Cl*", "face": "TiN(100)", "about": "Part of a network of reactions for the thermal atomic layer deposition of TiN on itself. The slab was cut from the crystal at rev-vdW-DF2's lattice (a = 4.230 Å), and is 6.4 Å thick, with its lowest 50% of atoms held and N and Ti outermost. In rev-vdW-DF2 it had the lowest surface energy of 6 endings with the film's own formula, of 6 low-index faces that aren't polar, each in its smallest cell. In rev-vdW-DF2's tests of this slab with Cl, CO and an adatom, a finer k-mesh than the energies' moved an energy of adsorption by up to 0.03 eV (1.4%), a wider cell (where the site was the same) by 0.010 eV (0.5%), and more held layers by 0.12 eV (6.2%), where the percentages are of those energies' mean size. Its low work function can bring the program's warning of density in the vacuum, but 7.5 Å more vacuum moved the energies of NH₃, NH₂ and Br by under 0.001 eV (0.1% of their binding). Vibrations are taken on a rigid slab, so by the reduced mass the stretch of a bond to one of its N, other than H's, can be a quarter or more too low.", "method": "Plane-wave PAW DFT in our DFT code. rev-vdW-DF2 made the structures and vibrations, from starts that learned potentials proposed, and r²SCAN+rVV10, optB88-vdW and RPBE are single points on those structures. optB88-vdW is close kin to rev-vdW-DF2, so their agreement shows little, and RPBE has no dispersion, so it binds large fragments too weakly. A star marks what is adsorbed. Each fragment is alone in its cell on a clean face, where a film that grows is crowded and rough. Energies are electronic, with no zero-point energy unless they say so. The slab is Ti48N48, with its lowest 48 atoms held, in a cell of 1.07 nm² by 25 Å, with a dipole correction. Its k-mesh is 2×2 shifted for structures and 3×3 for energies, which are extrapolated from a Gaussian smearing of 0.2 eV. Each energy had a search for lower electronic states. rev-vdW-DF2's also tested for a magnet, and the other methods have spin only where it found one. Wavenumbers are with the slab held still, so by the reduced mass the stretch of a bond to one of its atoms is too low, by up to about half where that atom is much the lighter. Reactants and products are each at their lowest found, and apart, from runs that aren't among those timed here. Atoms count as bonded within 1.22 times the sum of their covalent radii plus 0.1 Å, and hollows of different stacking aren't told apart.", "search": "The learned potential PET-MAD began 18 scans and 40 guesses with the bonds half made, and refined the lowest, which it also tried at 24 other places. Another learned potential climbed from 32 copies of the lowest tops. DFT tried 1 of the lowest paths, and a lower one may exist. Moves between sites and conformers are taken to be faster than the step. One calculator jumped between all these structures, which is the likely cause of any warning on its trajectory's energy.", "known_errors": ["Against 15 barriers of small molecules on Ru, Rh, Ir and NiAl, derived from measurements (three are those of functionals that match molecular beams, one of them RPBE), the mean absolute error was 0.41 eV (46% of the mean size) in rev-vdW-DF2, 0.50 (55%) in r²SCAN+rVV10, 0.35 (39%) in optB88-vdW and 0.16 (18%) in RPBE. On average rev-vdW-DF2 put the 7 from the gas 0.56 eV (77%) too low, the 5 splittings on the surface 0.29 eV (31%) too low and the 3 recombinations 0.28 eV (22%) too high. In rev-vdW-DF2, 29 differences between them of over 0.2 eV (0.87 on average) were 58% off, and 86% had the right sign. So rev-vdW-DF2 missed our pass mark (0.2 eV and 25%, with differences under 50% off and 85% right in sign). RPBE met it. Trends between faces are barely tested. No measured case had a halogen, a precursor or a large ligand, or was on Mo or a silicide.", "In all 26 whole reactions that were checked against tabulated enthalpies (of metal halides, carbonyls and RuO₄), all four methods put the way from the gaseous precursor to the film too far uphill, by a mean 1.6 to 1.9 eV a molecule (47% to 57% of the mean size). Their spread doesn't show this error, and how it's shared among the steps is unknown.", "A random 162 steps were searched again on PET-MAD alone, about three times as hard and from another seed. In rev-vdW-DF2 its top was over 0.1 eV lower (about 14% of a typical barrier) in 24, and that much higher in 11. Only 10 of the lower ones were converged saddles that lead to the products, and those were at most 0.5 eV lower.", "As a test of the program alone, VASP made r²SCAN+rVV10 single points on the same structures for 1099 steps of smaller fragments without spin. Its barriers differed from our DFT code's by a mean 0.004 eV (0.6% of their mean size), and by at most 0.03."], "outcome": "The top is a saddle that was converged on DFT's forces, with a negative curvature along its mode. DFT relaxations from its two sides gave the structures before and after it. Those could stop at 0.05 eV/Å, so either may be a shelf and no true minimum.", "top_above_the_reactants_eV": {"rev-vdW-DF2": 1.63, "r²SCAN+rVV10": 1.68, "optB88-vdW": 1.65, "RPBE": 1.61, "range": "0.07 eV, 4% of their mean size (0.05 eV without RPBE)"}, "reaction_energy_eV": {"rev-vdW-DF2": 1.54, "r²SCAN+rVV10": 1.6, "optB88-vdW": 1.56, "RPBE": 1.51, "range": "0.09 eV, 6% of their mean size (0.06 eV without RPBE)", "signs": "agree"}, "rates": {"about": "By transition-state theory, at kT/h over the highest in free energy of the top and the two sides, with no tunnelling, diffusion or count of equivalent paths. Where two fragments meet, a constant is per site, and is to be multiplied by both coverages. The adsorbate's atoms vibrate harmonically on a rigid slab, with imaginary modes and those under 50 cm⁻¹ raised to that, which understates the entropy of what is loosely bound.", "°C": [200, 300, 400], "forward": {"rev-vdW-DF2_zero_point_change_to_the_top_eV": -0.16, "rev-vdW-DF2_prefactor_over_the_top_at_300_°C_per_s": "1.0e+13", "log10_rate_constant_per_s": {"rev-vdW-DF2": [-2.7, 0.1, 2.1], "r²SCAN+rVV10": [-3.3, -0.4, 1.7], "optB88-vdW": [-2.9, 0.0, 2.0], "RPBE": [-2.4, 0.3, 2.3], "range": [0.9, 0.7, 0.6], "range_without_RPBE": [0.6, 0.5, 0.4]}}, "backward": {"rev-vdW-DF2_zero_point_change_to_the_top_eV": -0.01, "rev-vdW-DF2_prefactor_over_the_top_at_300_°C_per_s": "6.1e+12", "log10_rate_constant_per_s": {"rev-vdW-DF2": [11.8, 12.0, 12.2], "r²SCAN+rVV10": [11.9, 12.1, 12.2], "optB88-vdW": [11.9, 12.0, 12.2], "RPBE": [11.8, 12.0, 12.1], "range": [0.1, 0.1, 0.1], "range_without_RPBE": [0.1, 0.1, 0.0]}}}, "in_rev-vdW-DF2": {"apart": {"Ti(NH3)Cl2*": "Ti to 1 N and 4 Ti; Cl to 1 Ti (×2)", "Ti(HCl)(NH2)Cl*": "Ti to 1 N and 4 Ti; Cl to 1 Ti; N to 1 Ti"}, "along_the_path": {"before": {"eV_against_the_top_on_the_structures_mesh": -1.21, "parting_N4–H6_Å": 1.03, "forming_Cl2–H6_Å": 3.81, "bonded": "Ti to 1 N and 4 Ti; Cl to 1 Ti (×2)"}, "top": {"eV_against_the_top_on_the_structures_mesh": 0.0, "parting_N4–H6_Å": 2.41, "forming_Cl2–H6_Å": 1.3, "bonded": "Ti to 1 N and 4 Ti; Cl to 1 Ti; N to 1 Ti"}, "after": {"eV_against_the_top_on_the_structures_mesh": -0.01, "parting_N4–H6_Å": 2.87, "forming_Cl2–H6_Å": 1.29, "bonded": "Ti to 1 N and 4 Ti; Cl to 1 Ti; N to 1 Ti"}}, "at_the_top": {"bonds_to_the_slab_Å": {"Ti1–N(s)": [1.91], "Ti1–Ti(s)": [2.92, 2.97, 2.98, 2.99], "Cl3–Ti(s)": [2.58], "N4–Ti(s)": [2.21]}, "own_bonds_Å": {"Ti1–Cl2": 2.87, "Ti1–Cl3": 2.35, "Ti1–N4": 2.05, "N4–H5": 1.03, "Cl2–H6": 1.3, "N4–H7": 1.03}, "bader_charge_e": -0.09, "bader_charges_e": {"Ti1": 1.23, "Cl2": -0.31, "Cl3": -0.7, "N4": -1.28, "H5": 0.34, "H6": 0.29, "H7": 0.34}, "work_function_eV": {"clean": 3.17, "with_it": 3.2}, "d_band_centre_of_the_bonded_atoms_when_clean_eV": 0.79, "largest_move_of_a_slab_atom_Å": 0.14, "wavenumbers_cm-1": "223i 9 69 78 84 110 137 139 187 247 284 338 379 436 513 616 623 1441 2737 3335 3426", "structure_Å": "Ti1 0.00 0.00 1.93; Cl2 0.01 0.19 4.80; Cl3 0.44 -2.24 2.52; N4 -0.41 2.00 2.17; H5 -1.32 2.32 2.50; H6 -0.26 1.43 4.51; H7 0.31 2.65 2.50; Ti(s) -2.15 -0.47 -0.07; Ti(s) -0.43 2.11 -0.03; Ti(s) 2.16 0.40 -0.07; Ti(s) 0.43 -2.19 -0.06; N(s) 0.00 -0.04 0.03"}}, "run_times": ["a search for a fragment's poses with the learned potential PET-MAD (103 atoms): 315 s on 16 vCPUs (AMD EPYC).", "a search for a step's saddles with the learned potential PET-MAD (103 atoms): 2,356 s on 16 vCPUs (AMD EPYC).", "rev-vdW-DF2 search for a saddle and its ends in our DFT code, with the learned potential PET-MAD choosing the steps (103 atoms): 1,285 s on 16 vCPUs (Intel Xeon).", "rev-vdW-DF2 relaxation of a slab in our DFT code (96 atoms): 72 s on 16 vCPUs (Intel Xeon).", "rev-vdW-DF2 single point on a slab in our DFT code, with a search for lower electronic states, 3 runs (96 to 103 atoms): 53 to 339 s each on 16 vCPUs (AMD EPYC, Intel Xeon).", "r²SCAN+rVV10 single point on a slab in our DFT code, with a search for lower electronic states, 2 runs (96 to 103 atoms): 141 to 209 s each on 16 vCPUs (AMD EPYC).", "optB88-vdW single point on a slab in our DFT code, with a search for lower electronic states, 2 runs (96 to 103 atoms): 53 to 123 s each on 16 vCPUs (AMD EPYC, Intel Xeon).", "RPBE single point on a slab in our DFT code, with a search for lower electronic states, 2 runs (96 to 103 atoms): 45 to 125 s each on 16 vCPUs (AMD EPYC, Intel Xeon).", "searches for saddles and their ends with a learned potential, and not DFT (103 atoms): 29 s on one shared H100.", "rev-vdW-DF2 force constants of an adsorbate by finite differences in our DFT code, 2 runs (103 atoms): 263 to 453 s each on 16 vCPUs (AMD EPYC)."]}